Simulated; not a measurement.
{"formula": "LaCoRuSi2", "space_group": "I-4m2", "property": "relaxed structure and formation energy", "method": {"name": "r²SCAN", "program": "dft", "known_error": "On alloys and other crystals with few anions or none in our tests, it missed measured formation enthalpies by 0.05 eV per atom and volumes by 1.5% on average. Its competing phases and elements may have used one too. Put on one zero, their energies agreed within 0.13 meV per atom in nine of ten, but about one magnetic run in fifty ended in another state."}, "notes": ["A learned potential took the relaxation's first steps, and DFT finished it. No distortion of lower symmetry was looked for, except any that an order of spins or orbitals brings, so the crystal may be unstable against one.", "The hull is built from a list of measured and predicted phases of these elements, in the same method. Most of those were relaxed by a learned potential and then loosely by DFT, which in a few left the potential's cell as it was.", "In our tests the cohesive energies of 22 transition metals missed by 0.4 eV per atom on average, and a compound carries its elements' errors in proportion.", "The states at the Fermi level are averaged over about 0.1 eV.", "Our list of phases has no other structure of this formula, so none was compared.", "r²SCAN puts the magnetic metals Cr, Fe and Co too low in energy beside many of their compounds, so one that has been made can seem unstable, most of all where that element is among its competing phases. In our tests, the formation energies of CoSb, Co₂P, Zr₂Co, HfCo₂, FeGe, FeSi and Cr₃Si lay about 0.1 to 0.2 eV per atom above measured ones, but those of Pt's alloys with Cr or Fe (CrPt₃, FePt, FePt₃ and Fe₃Pt) lay about as far below."], "structure": {"cell": {"a": 4.083, "c": 10.191}, "sites": [["La", "2a", 0, 0, 0], ["Co", "2c", 0, 0.5, 0.25], ["Ru", "2d", 0, 0.5, 0.75], ["Si", "4e", 0, 0, 0.3607]], "relaxed_in": "r²SCAN", "before_relaxation": {"source": "a calculated one from the Open Quantum Materials Database", "space_group": "I-4m2", "cell": {"a": 4.098, "c": 10.074}, "sites": [["La", "2a", 0, 0, 0], ["Co", "2c", 0, 0.5, 0.25], ["Ru", "2d", 0, 0.5, 0.75], ["Si", "4e", 0, 0, 0.365]]}}, "values": {"formation_energy_eV_per_atom": -0.786, "energy_above_hull_meV_per_atom": 13, "cohesive_energy_eV_per_atom": 5.64, "band_gap_eV": 0.0, "states_at_fermi_level_per_eV_per_atom": 0.56, "unenhanced_sommerfeld_coefficient_mJ_per_K2_per_mol_of_atoms": 1.32, "density_g_per_cm3": 6.94, "volume_Å3_per_atom": 16.99, "magnetic_order": "none", "dimensions_of_bonding": 3, "is_polar": false, "nearest_neighbours_Å": {"Co–Si": 2.33, "Ru–Si": 2.33, "La–Si": 3.22}, "neighbours": {"La": "8 Si at 3.22 Å, 4 Co at 3.26 Å and 4 Ru at 3.26 Å [2 more Si at 3.68 Å]", "Co": "4 Si at 2.33 Å, 4 Ru at 2.89 Å and 4 La at 3.26 Å", "Ru": "4 Si at 2.33 Å, 4 Co at 2.89 Å and 4 La at 3.26 Å", "Si": "2 Co at 2.33 Å, 2 Ru at 2.33 Å, 1 Si at 2.84 Å and 4 La at 3.22 Å [1 more La at 3.68 Å]"}, "lowest_mixture_of_other_formulas": [{"formula": "LaCo2Si2", "space_group": "I4/mmm", "share_of_atoms": 0.5, "formation_energy_eV_per_atom": -0.653, "structure_is_from": "the Materials Project"}, {"formula": "LaRu2Si2", "space_group": "I4/mmm", "share_of_atoms": 0.5, "formation_energy_eV_per_atom": -0.944, "structure_is_from": "the Materials Project"}], "energy_above_that_mixture_meV_per_atom": 13}, "notes_on_the_results": {"notes": ["The formation energy is relative to double hcp La, ferromagnetic fcc Co (lower in r²SCAN than its usual form), hcp Ru and diamond Si.", "The relaxed crystal is itself among the listed phases, one from Alexandria.", "No lower state came from starting with parallel or opposed spins."]}, "run_times": {"relaxation_and_ground_state": ["The learned potential PET-OMat, first guess at the structure, which DFT may not use (5 atoms): 7 s on 4 vCPUs (AMD EPYC).", "r²SCAN single point, 10 runs: from 7 s (5 atoms, 400 k-points, light settings) to 31 s (10 atoms, 200 k-points, spin-polarised, light settings) on 4 vCPUs (AMD EPYC), summing to 2.2 min.", "r²SCAN single point (10 atoms, 288 k-points, spin-polarised, light settings): 20 s on 16 vCPUs (AMD EPYC).", "r²SCAN relaxation (5 atoms, 512 k-points, 5 steps): 16 s on 4 vCPUs (AMD EPYC).", "r²SCAN single point with band energies (5 atoms, 512 k-points, bands at 284 k-points): 19 s on 4 vCPUs (AMD EPYC).", "Together these used 17 vCPU-minutes."]}}